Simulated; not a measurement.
{"material": "Ba(110) on Y-ended YB₂(11−21) (aluminium diboride structure)", "family": "metal films on borides", "design": {"metal": "Ba(110)", "substrate": "YB2(11-21):Y"}, "interface": "Ba(110) on Y-ended YB₂(11−21) (aluminium diboride structure)", "metal_structure": "bcc", "model": "A clean film on a clean face, at 0 K. It is strained to a common cell with at least six of its atoms to a layer, and never to a smaller one or a multiple of that, even where the two lattices match, so it usually meets the face at many different sites. The work of adhesion is the work to part them, or twice the metal's surface energy if that is less. The contact angle follows from it by the Young–Dupré equation.", "method": "r²SCAN+rVV10 with PAW at 450 eV, in the DFT code. The learned potential PET-MAD searched for the face's reconstruction and the film's placing, and DFT relaxed the lowest that it found, with the ceramic's lower half held and the film's outer layers rigid. There is no dipole correction. Each material's crystal and surface energy, and an insulator's band edges, were calculated once beforehand, and aren't among this design's timed runs.", "check_against_measurements": {"summary": "The work of adhesion was compared with published wetting, mostly read at second hand (Samsonov 1973, Passerone 2006 and 2007, and others). Nearly all is of liquid drops, whose works were divided by 0.78, the median ratio of the liquids' measured tensions to the calculated surface energies. On 18 pairs, changes were 1.21 J/m² off, against 1.36 for predicting none. All 18 were calculated to wet fully, though 13 were measured at over 90°, perhaps on oxidised faces. Each value is then twice the metal's surface energy, whatever the substrate. With one disputed pair, Cu on TiB₂, the method is no better than predicting no change. The height is unchecked. Those pairs are all on TiB₂, ZrB₂ and HfB₂, so the other borides are unchecked, as are films of Sb, Bi and compounds.", "properties": {"work of adhesion": {"bar": "missed, with an error in a change of 1.21 J/m² where at most 0.45 was allowed, and 55% of signs right where 80% were needed", "least_change_taken_as_resolved": "1.3 J/m²"}}}, "warnings": ["This face's ending names its highest atoms, or an ionic crystal's highest cation, which needn't make up its whole outer plane."], "work_of_adhesion_J_per_m2": 0.8, "work_to_part_J_per_m2": 1.2, "work_to_part_before_sides_relax_J_per_m2": 1.36, "work_to_part_by_PET_MAD_J_per_m2": 0.99, "given_back_as_sides_relax_J_per_m2": {"film": 0.13, "ceramic": 0.03}, "contact_angle_degrees": 0, "metal_surface_energy_J_per_m2": 0.4, "ceramic_surface_energy_mean_of_both_faces_J_per_m2": 2.2, "first_layer_above_highest_ceramic_atom_angstrom": 2.35, "first_layer_to_nearest_ceramic_atom": {"Ba–Y": {"least_angstrom": 3.46, "mean_angstrom": 3.51, "film_atoms": 7, "film_atoms_near_the_least": 7, "near_means_within_angstrom": 0.35}, "Ba–B": {"least_angstrom": 3.08, "mean_angstrom": 3.44, "film_atoms": 7, "film_atoms_near_the_least": 4, "near_means_within_angstrom": 0.35}}, "in_the_top_angstrom_of_a_cell_of_the_bare_face": "1 Y and 2 B", "area_angstrom2": 119.7, "film_principal_strains": [0.0287, -0.0634], "angle_as_laid_between_film_shortest_in_plane_bond_and_face_shortest_repeat_degrees": 18.0, "k_mesh": [5, 1, 1], "crystals": ["YB₂ is indexed in P6/mmm, with a = 3.294 Å, c = 3.857 Å, as DFT relaxed it. It started from the Crystallography Open Database's entry 1510853, which PET-MAD relaxed first."], "structure_relaxed_by_PET_MAD": {"cell_angstrom": [[1.863, -4.718, 0.0], [21.637, 9.436, 0.0], [0.0, 0.0, 32.129]], "elements": ["Y", "Y", "Y", "Y", "Y", "B", "B", "B", "B", "B", "B", "B", "B", "B", "B", "Y", "Y", "Y", "Y", "Y", "B", "B", "B", "B", "B", "B", "B", "B", "B", "B", "Y", "Y", "Y", "Y", "Y", "B", "B", "B", "B", "B", "B", "B", "B", "B", "B", "Y", "Y", "Y", "Y", "Y", "B", "B", "B", "B", "B", "B", "B", "B", "B", "B", "Y", "Y", "Y", "Y", "Y", "B", "B", "B", "B", "B", "B", "B", "B", "B", "B", "Y", "Y", "Y", "Y", "Y", "B", "B", "B", "B", "B", "B", "B", "B", "B", "B", "Ba", "Ba", "Ba", "Ba", "Ba", "Ba", "Ba", "Ba", "Ba", "Ba", "Ba", "Ba", "Ba", "Ba", "Ba", "Ba", "Ba", "Ba", "Ba", "Ba", "Ba", "Ba", "Ba", "Ba", "Ba", "Ba", "Ba", "Ba"], "positions_angstrom": [[12.145, 2.111, 13.515], [17.154, 2.07, 13.575], [20.458, 6.878, 13.515], [3.894, -2.682, 13.52], [7.022, 2.051, 13.549], [11.874, 4.646, 12.648], [16.97, 4.674, 12.721], [22.042, 4.671, 12.655], [3.59, -0.065, 12.671], [8.678, -0.081, 12.698], [9.656, 1.36, 12.679], [14.7, 1.363, 12.68], [17.961, 6.104, 12.684], [1.378, -3.338, 12.662], [4.552, 1.386, 12.66], [9.32, 3.99, 12.174], [14.388, 4.005, 12.159], [19.474, 4.011, 12.196], [1.049, -0.711, 12.132], [6.095, -0.715, 12.126], [11.859, 3.442, 11.288], [16.94, 3.443, 11.327], [20.146, 8.174, 11.287], [3.584, -1.29, 11.296], [8.654, -1.288, 11.312], [10.767, 1.829, 11.288], [15.852, 1.842, 11.306], [19.058, 6.564, 11.296], [2.504, -2.875, 11.287], [5.714, 1.84, 11.292], [13.308, 1.283, 10.499], [16.524, 6.003, 10.523], [21.594, 6.007, 10.497], [3.167, 1.276, 10.494], [8.242, 1.276, 10.511], [10.77, 0.68, 9.782], [13.985, 5.404, 9.784], [19.054, 5.402, 9.787], [2.491, -4.031, 9.77], [5.703, 0.684, 9.776], [12.936, 3.868, 9.793], [18.012, 3.87, 9.812], [21.217, 8.592, 9.784], [4.656, -0.855, 9.789], [9.729, -0.855, 9.801], [10.422, 3.262, 9.006], [15.494, 3.262, 9.006], [18.704, 7.98, 9.006], [2.14, -1.456, 9.006], [7.212, -1.456, 9.006], [11.887, 1.14, 8.278], [15.096, 5.858, 8.278], [20.169, 5.858, 8.278], [3.605, -3.578, 8.278], [6.814, 1.14, 8.278], [12.918, 2.671, 8.316], [17.991, 2.671, 8.316], [21.2, 7.389, 8.316], [4.636, -2.047, 8.316], [7.846, 2.671, 8.316], [12.615, 5.302, 7.358], [17.687, 5.302, 7.358], [22.76, 5.302, 7.358], [4.333, 0.584, 7.358], [9.405, 0.584, 7.358], [11.895, 0.076, 6.926], [15.104, 4.794, 6.926], [20.177, 4.794, 6.926], [1.75, 0.076, 6.926], [6.822, 0.076, 6.926], [9.744, 3.466, 5.886], [14.816, 3.466, 5.886], [19.888, 3.466, 5.886], [1.461, -1.252, 5.886], [6.534, -1.252, 5.886], [12.118, 2.36, 5.53], [17.19, 2.36, 5.53], [20.4, 7.078, 5.53], [3.836, -2.358, 5.53], [7.045, 2.36, 5.53], [13.877, 3.162, 7.083], [18.95, 3.162, 7.083], [22.159, 7.88, 7.083], [5.595, -1.556, 7.083], [8.805, 3.162, 7.083], [10.872, 4.578, 5.5], [15.944, 4.578, 5.5], [21.017, 4.578, 5.5], [2.59, -0.14, 5.5], [7.662, -0.14, 5.5], [9.559, 0.823, 15.711], [6.608, -1.716, 16.111], [15.331, 3.373, 16.336], [13.826, 0.065, 15.768], [22.411, 5.066, 15.746], [19.806, 1.152, 15.731], [26.127, 4.056, 16.124], [10.132, -1.237, 19.485], [5.896, 0.272, 19.642], [16.575, 0.886, 19.702], [12.397, 2.19, 19.506], [22.984, 2.777, 19.484], [18.911, 4.097, 19.505], [25.24, 6.275, 19.61], [9.171, 1.185, 23.087], [6.878, -2.185, 23.087], [15.619, 3.207, 23.087], [13.326, -0.163, 23.087], [22.067, 5.229, 23.087], [19.774, 1.859, 23.087], [26.222, 3.881, 23.087], [10.102, -1.174, 26.629], [5.947, 0.174, 26.629], [16.55, 0.848, 26.629], [12.395, 2.196, 26.629], [22.998, 2.87, 26.629], [18.843, 4.218, 26.629], [25.291, 6.24, 26.629]]}, "structure_relaxed_by_DFT": {"cell_angstrom": [[1.863, -4.718, 0.0], [21.637, 9.436, 0.0], [0.0, 0.0, 32.129]], "elements": ["Y", "Y", "Y", "Y", "Y", "B", "B", "B", "B", "B", "B", "B", "B", "B", "B", "Y", "Y", "Y", "Y", "Y", "B", "B", "B", "B", "B", "B", "B", "B", "B", "B", "Y", "Y", "Y", "Y", "Y", "B", "B", "B", "B", "B", "B", "B", "B", "B", "B", "Y", "Y", "Y", "Y", "Y", "B", "B", "B", "B", "B", "B", "B", "B", "B", "B", "Y", "Y", "Y", "Y", "Y", "B", "B", "B", "B", "B", "B", "B", "B", "B", "B", "Y", "Y", "Y", "Y", "Y", "B", "B", "B", "B", "B", "B", "B", "B", "B", "B", "Ba", "Ba", "Ba", "Ba", "Ba", "Ba", "Ba", "Ba", "Ba", "Ba", "Ba", "Ba", "Ba", "Ba", "Ba", "Ba", "Ba", "Ba", "Ba", "Ba", "Ba", "Ba", "Ba", "Ba", "Ba", "Ba", "Ba", "Ba"], "positions_angstrom": [[12.101, 2.134, 13.486], [17.176, 2.078, 13.554], [20.418, 6.887, 13.489], [3.874, -2.668, 13.497], [7.045, 2.079, 13.536], [11.921, 4.626, 12.613], [17.011, 4.654, 12.664], [22.078, 4.646, 12.616], [3.617, -0.074, 12.642], [8.71, -0.079, 12.657], [9.692, 1.341, 12.627], [14.736, 1.337, 12.655], [17.995, 6.072, 12.634], [1.406, -3.376, 12.626], [4.579, 1.379, 12.64], [9.344, 3.988, 12.119], [14.418, 3.992, 12.13], [19.503, 3.995, 12.141], [1.071, -0.734, 12.105], [6.128, -0.719, 12.116], [11.869, 3.447, 11.245], [16.95, 3.437, 11.293], [20.155, 8.169, 11.246], [3.593, -1.28, 11.263], [8.662, -1.289, 11.28], [10.77, 1.822, 11.25], [15.853, 1.833, 11.286], [19.061, 6.549, 11.254], [2.503, -2.888, 11.26], [5.703, 1.843, 11.27], [13.312, 1.285, 10.496], [16.525, 5.998, 10.511], [21.596, 6.005, 10.492], [3.172, 1.277, 10.49], [8.238, 1.277, 10.5], [10.776, 0.686, 9.752], [13.988, 5.404, 9.764], [19.06, 5.406, 9.755], [2.497, -4.031, 9.749], [5.71, 0.682, 9.76], [12.948, 3.863, 9.76], [18.025, 3.862, 9.775], [21.23, 8.585, 9.754], [4.671, -0.857, 9.764], [9.741, -0.859, 9.768], [10.422, 3.262, 9.006], [15.494, 3.262, 9.006], [18.704, 7.98, 9.006], [2.14, -1.456, 9.006], [7.212, -1.456, 9.006], [11.887, 1.14, 8.278], [15.096, 5.858, 8.278], [20.169, 5.858, 8.278], [3.605, -3.578, 8.278], [6.814, 1.14, 8.278], [12.918, 2.671, 8.316], [17.991, 2.671, 8.316], [21.2, 7.389, 8.316], [4.636, -2.047, 8.316], [7.846, 2.671, 8.316], [12.615, 5.302, 7.358], [17.687, 5.302, 7.358], [22.76, 5.302, 7.358], [4.333, 0.584, 7.358], [9.405, 0.584, 7.358], [11.895, 0.076, 6.926], [15.104, 4.794, 6.926], [20.177, 4.794, 6.926], [1.75, 0.076, 6.926], [6.822, 0.076, 6.926], [9.744, 3.466, 5.886], [14.816, 3.466, 5.886], [19.888, 3.466, 5.886], [1.461, -1.252, 5.886], [6.534, -1.252, 5.886], [12.118, 2.36, 5.53], [17.19, 2.36, 5.53], [20.4, 7.078, 5.53], [3.836, -2.358, 5.53], [7.045, 2.36, 5.53], [13.877, 3.162, 7.083], [18.95, 3.162, 7.083], [22.159, 7.88, 7.083], [5.595, -1.556, 7.083], [8.805, 3.162, 7.083], [10.872, 4.578, 5.5], [15.944, 4.578, 5.5], [21.017, 4.578, 5.5], [2.59, -0.14, 5.5], [7.662, -0.14, 5.5], [9.554, 0.822, 15.714], [6.614, -1.704, 16.105], [15.301, 3.376, 16.293], [13.844, 0.143, 15.712], [22.421, 5.152, 15.732], [19.806, 1.131, 15.706], [26.198, 4.14, 16.045], [10.136, -1.289, 19.412], [5.927, 0.265, 19.628], [16.591, 0.875, 19.652], [12.394, 2.179, 19.424], [23.005, 2.788, 19.399], [18.91, 4.077, 19.459], [25.284, 6.299, 19.531], [9.175, 1.181, 23.074], [6.882, -2.189, 23.074], [15.623, 3.203, 23.074], [13.33, -0.167, 23.074], [22.071, 5.225, 23.074], [19.778, 1.855, 23.074], [26.226, 3.877, 23.074], [10.106, -1.178, 26.616], [5.95, 0.17, 26.616], [16.554, 0.844, 26.616], [12.399, 2.192, 26.616], [23.002, 2.866, 26.616], [18.847, 4.214, 26.616], [25.295, 6.236, 26.616]]}, "work_of_adhesion_is_capped": "The calculated work to part is larger than the metal's own work of cohesion, so the work of adhesion is the latter. The work to part is the interface's, and a margin of under about 0.1 J/m² doesn't settle which would break first.", "run_times": ["search of a film's placings with PET-MAD (118 atoms): 155 s on 16 vCPUs (AMD EPYC).", "r²SCAN+rVV10 relaxation of a slab, 5 runs (28 to 118 atoms): 22 to 147 s each on 16 vCPUs (AMD EPYC, Intel Xeon)."]}